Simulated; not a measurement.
{"formula": "Ba3Ga5", "space_group": "P6_3/mmc", "property": "orbital make-up of the electronic states", "method": {"name": "r²SCAN, with Löwdin's projections of the states", "program": "our DFT code", "known_error": "In our tests on 61 crystals, our DFT code and VASP agreed within 0.05 eV on a centre and 1 point on a share nine times in ten, but another choice of orbitals often changes a share by 10 to 60% of itself, and typically moves a centre by 0.1 eV, or by 0.3 for an early metal's d and 0.7 for a metal's p."}, "notes": ["Our DFT code projects the states on free atoms' orbitals, made orthogonal by Löwdin's method, and our own script averages over energy, so counts and shares are approximate.", "A shell's centre is the mean energy of the middle 80% of its filled states, over all its element's atoms, and its marks are the means around their 10% and 90% points. Its count includes its share of the bonds, so a formally empty shell has one too.", "Energies are from the Fermi level, and states are counted down to −17 eV. A shell may have gaps between its marks, so its centre is a mean and needn't be a level. Weight in a distant band can pull a mark far out, and the centre too.", "Densities of states are of both spins, and are converged to about 5%, except beside narrow peaks and in dips. Those at the Fermi level are averaged over about 0.1 eV, so beside a steep edge they take in its tail.", "The rest of the states lies in shells that aren't named, such as most elements' outer s, or in no orbital, as between the atoms. Most metals' empty p shells aren't projected on, so their neighbours' counts and shares take in part of that weight.", "The empty d shell of Ba is projected on for the shares, and not for the counts.", "The d shell of Ba is wide enough to take in part of the neighbours' states, so its weight at the Fermi level can be too high.", "These states are calculated without spin–orbit coupling, which would split Ba 5p."], "caution": "The crystal's structure or ground state is in some doubt; see the notes after the results.", "structure": {"cell": {"a": 6.113, "c": 13.705}, "sites": [["Ba", "2a", 0, 0, 0], ["Ba", "4f", "1/3", "2/3", 0.1221], ["Ga", "4f", "1/3", "2/3", 0.6266], ["Ga", "6h", 0.8583, 0.7166, 0.25]], "relaxed_in": "r²SCAN", "starting_structure": "a calculated one, made by putting other elements into a structure from the Materials Project or the Crystallography Open Database and relaxing it with the learned potential PET-OMat"}, "values": {"filled_shells": {"Ba 5p": {"electrons_per_atom": 5.9, "centre_eV": -14.37, "lower_mark_eV": -15.0, "upper_mark_eV": -13.7}, "Ga 4s": {"electrons_per_atom": 1.2, "centre_eV": -6.19, "lower_mark_eV": -9.1, "upper_mark_eV": -2.9}, "Ga 4p": {"electrons_per_atom": 2.6, "centre_eV": -2.65, "lower_mark_eV": -8.3, "upper_mark_eV": -0.6}}, "states_at_the_fermi_level_per_eV_per_atom": 0.37, "mean_states_per_eV_per_atom_in_ranges_from_the_fermi_level": {"−1.5 to 0 eV": 0.47, "−0.3 to 0 eV": 0.4, "0 to 0.3 eV": 0.44, "0 to 1.5 eV": 0.57}, "shares_at_the_fermi_level_percent": {"Ga 4p": 50, "Ba 5d": 39, "Ga 4s": 4, "the rest": 7}, "states_at_the_fermi_level_per_eV_per_atom_of_its_element": {"Ba 5d": 0.39, "Ga 4s": 0.022, "Ga 4p": 0.3}}, "ground_state": {"method": "r²SCAN", "program": "our DFT code", "energy_above_hull_meV_per_atom": 40, "magnetic_order": "none"}, "notes_on_the_results": {"notes": ["Within 1.5 eV of the Fermi level the density of states, per eV and atom and averaged over about 0.1 eV, is highest (0.82) at the upper end of that range. Within 1.5 eV of the Fermi level it is lowest (0.28) at −0.65 eV.", "The remaining notes are on the crystal's structure and ground state.", "Learned potentials relaxed some other structures of this formula and put them higher, and DFT didn't calculate them, so one may still be lower."]}, "run_times": {"this_property": ["Our DFT code, r²SCAN single point with density of states, 2 runs (16 atoms, 147 k-points, 845-point k-mesh for the density of states): 25 to 31 s each on 16 vCPUs (AMD EPYC).", "Of these, the runs added for the analysis of the shells (methods run: r²SCAN) used 8.3 vCPU-minutes.", "Of these, the runs added for the analysis of the Fermi level (methods run: r²SCAN) used 6.7 vCPU-minutes.", "A calculation may also rest on runs that weren't added for it."]}}